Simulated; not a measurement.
{"formula": "La2FeAgC", "space_group": "P4/mmm", "property": "magnetocrystalline anisotropy and orbital moments", "method": {"name": "r²SCAN with spin–orbit coupling, in the projected form, by second variation, summed by tetrahedra", "program": "dft", "known_error": "On 20 ferromagnetic metals in our tests, given their measured structures and orders, it had the measured easy direction for 16 and the anisotropy constant within a factor of two for 10, but another order can reverse its sign. r²SCAN has no unique form for spins that can tilt. On 60 random magnets with small cells, in the DFT code but with smearing, older PAW data and coarser k-meshes, the spin–orbit part in its multicollinear form, which we trust less, differed from the projected form's by a median of 21%, and had the other sign for 6. In the projected form, second variation came within 10% of self-consistent runs for 56 of the 58 of those that had both."}, "notes": ["In the calculated order, spins are opposed in all of the Fe–Fe pairs at 3.78 Å and in none at 5.39 Å. The real crystal's pattern can be another.", "The anisotropy is for 0 K, and includes the dipolar energy. We haven't tested the orbital moments against measurements.", "The remaining notes are on the crystal's structure and ground state.", "r²SCAN puts the magnetic metals Cr, Fe and Co too low in energy beside many of their compounds, so one that has been made can seem unstable, most of all where that element is among its competing phases.", "r²SCAN can give a metal moments that are too large, or that the real one lacks, and can choose the wrong order."], "structure": {"cell": {"a": 5.385, "c": 3.777}, "sites": [["La", "2e", 0, 0.5, 0.5], ["Fe", "1a", 0, 0, 0], ["Ag", "1c", 0.5, 0.5, 0], ["C", "1b", 0, 0, 0.5]], "relaxed_in": "r²SCAN", "starting_structure": "a calculated one from the Open Quantum Materials Database"}, "values": {"anisotropy_constant_MJ_per_m3": -0.23, "anisotropy_energy_meV_per_magnetic_atom": -0.15, "easy_plane_at_right_angles_to": "c", "direction_is_clear_of_the_k_point_error": true, "orbital_moments_μB": {"spins along c": {"Fe": 0.057, "Ag": -0.002}, "spins along a": {"Fe": 0.037, "Ag": 0.0}}}, "ground_state": {"method": "r²SCAN", "program": "dft", "energy_above_hull_meV_per_atom": 22, "magnetic_order": "antiferromagnetic"}, "notes_on_the_results": {"notes": ["Spin–orbit coupling is added to the collinear state by second variation. In r²SCAN the spin moments within atomic spheres are Fe ±2.11, Ag ±0.05 μB.", "The spins lie in the plane at right angles to c. Along c they cost 0.155 meV per magnetic atom more, so K = −0.226 MJ/m³, to within about 0.007 from the k-points and how they are summed.", "In meV per magnetic atom, the energy along a less that along c is made of −0.137 from spin–orbit coupling in second variation with smearing, −0.006 from removing the smearing and −0.011 from the dipolar fields between the atoms (without a sample's shape). Half the change in each element's spin–orbit energy is La −0.100, Fe −0.042, Ag +0.012, C +0.000. That splits what two elements cause together equally between them, and would add up to the first part if second order were exact.", "Orbital moments are means over a site's atoms, projected on orthogonalised (Löwdin) atomic orbitals, in second variation, and positive where parallel to the atom's spin.", "The dipolar part is summed over the spin density of the run without spin–orbit coupling. It leaves out each atom's field on itself, taking an atom to be all the points that lie nearest to it. With touching spheres as the atoms, it would be −0.018 meV per magnetic atom, in place of −0.011.", "In its projected form, r²SCAN sees the spin density only along the direction that is being tested, so a tilt of the spins away from that direction has no exchange field.", "The finest k-mesh has 1,960 points. The directions' energies are summed on it by tetrahedra, which have no smearing but converge more slowly with the k-mesh. The density, the spin and orbital moments and the elements' shares have a Gaussian smearing of 0.1 eV. The PAW data and the cutoff, of 561 eV, are the defaults of the DFT code."]}, "run_times": {"this_property": ["r²SCAN single point (10 atoms, 245 k-points, spin-polarised): 20 s on 4 vCPUs (Intel Xeon).", "NumPy and SciPy, dipolar sum over the spin density: 4 s on 4 vCPUs (Intel Xeon).", "r²SCAN single point with force-theorem magnetic anisotropy, continued from the converged state (10 atoms, 245 k-points, 1,960-point k-mesh for the non-self-consistent bands, spin-polarised): 5.1 min on 4 vCPUs (Intel Xeon).", "Together these used 22 vCPU-minutes."]}}